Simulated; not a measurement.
{"formula": "MgO", "crystal": "MgO", "space_group": "Fm-3m", "property": "how much a point defect lowers the lattice thermal conductivity", "of": {"defect": "Na on Mg's site", "site": "4a (0, 0, 0)", "charge": -1, "unpaired_electrons": 0, "guest's_distance_from_that_site_in_r²SCAN_Å": 0.0, "masses_amu": {"Na": 23.0, "Mg": 24.3}, "1e20_per_cm3_as_percent_of_the_atoms": 0.092}, "series": ["Defects on Mg's site in MgO, at a charge of −1, as scatterers of heat", "Na on Mg's site in MgO, at each charge, as a scatterer of heat", "Na on Mg's site in different crystals, at a charge of −1, as a scatterer of heat"], "method": {"programs": "VASP 6.6.1 for the forces, phono3py 4.13 for three-phonon scattering and the Boltzmann equation, FourPhonon 1.3 for four-phonon scattering, and our own scripts for the sum over the three lowest branches, isotope scattering (by Tamura's formula), relaxations, force constants and T-matrix", "steps": ["The defect's spin and starting structure were taken from a separate search of ours in VASP, among several structures. By that search's energies in r²SCAN, set against HSE06's band edges, this is its stable charge for Fermi levels from 1.17 to 6.54 eV above the valence-band top, in a gap of 6.54 eV.", "It was relaxed in r²SCAN in supercells of 64 and 216 sites, and from r²SCAN's structure in HSE06 and in PBEsol in 64, each at that method's own lattice constants, in a uniform background charge. Since one k-point can distort a defect in the small supercell, r²SCAN relaxed it there with 4 symmetric ones, and the force that one alone then leaves was taken out of the other two methods' relaxations. Its distances and stretching constants are given for the large supercell in r²SCAN, and for the small one in the other two.", "In each of those, force constants were calculated for the guest and its first neighbours, and for any far-moved or spin-bearing atoms and their neighbours, by moves of ±0.02 Å, with symmetry used for equivalent atoms. In r²SCAN's small supercell that was done for the nearest 19 atoms, out to about the second neighbours, and every method takes the outer ones' part from there. HSE06 and PBEsol take the change from the small supercell to the large one from r²SCAN. Further out, to about 8 Å, the change in the force constants comes from the defect's strain and the pure crystal's third-order constants.", "Each phonon's rate of scattering is the T-matrix's, which holds to all orders for one defect in an endless crystal (after Mingo and others, 2010). It's averaged over the defect's orientations, multiplied by the concentration, and added to the phonon's other rates. A rate that is given for a frequency is a weighted mean over the phonons within about 12% of it, each scaled to it as the fourth power (or within about 20% and as the square, for the pure crystal's). So near a sharp resonance it can be far from the rate at that very frequency. Mass and bonds interfere, so their separate parts don't add up to the whole. A resonance here is a frequency at which one scattering channel's phase shift rises through an odd multiple of π/2, where that channel scatters as strongly as it can. It may be sharp or very broad, and is counted only if the shift goes on by at least 0.1π before it falls back. The shifts are found with the crystal's spectrum smoothed over about 0.2% of its highest frequency, so a resonance that needs a sharper feature of that spectrum, such as a flat band's edge, isn't counted. In 200 tests on coarser grids of frequencies and wavevectors, 96% gave the same result within 3%. In the others the lowest resonance moved by up to 60%, or was found on only one grid.", "The pure crystal was relaxed in each method, at 0 K and with no thermal expansion. HSE06's was relaxed in r²SCAN with the hybrid's change in the forces and stress added, as found in a supercell of 64 atoms.", "Its harmonic force constants come from moving each atom by ±0.02 Å, in r²SCAN in a supercell of 216 atoms. HSE06's and PBEsol's are those, plus the method's own difference from r²SCAN in 64 atoms. Each supercell has one k-point, away from Γ, and a cutoff of 420 eV. The dipoles' long-range part has VASP's Born charges in PBEsol, and the electronic permittivity in r²SCAN from our DFT code. It's multiplied by 1.01 in HSE06 and 0.92 in PBEsol, as fitted to their distant force constants.", "Its third- and fourth-order constants were fitted to the forces in small, randomly shaken supercells, in r²SCAN and in PBEsol. HSE06 has no fit of its own. It takes r²SCAN's, with the third order multiplied by 0.98, the ratio of the two methods' cubic forces in one shaken supercell.", "The conductivity is the lattice's alone, with three-phonon, four-phonon and natural isotope scattering, and is a mean over directions unless one is named. Relaxation times were summed over a mesh of 29,791 wavevectors, except in the three lowest branches, which our own script summed over 6,000 distinct ones that crowd towards Γ. There the three- and four-phonon rates are interpolated, with the three-phonon ones near Γ calculated on meshes two and four times as fine. For longer waves than were calculated, both are taken to fall as the square of the frequency. What the full solution of the Boltzmann equation adds to the relaxation times' result was taken from a mesh of 9,261 wavevectors, and the tunnelling between branches was added."], "known_error": "This method missed our pass mark against measurements at 300 K. For 11 impurities that give few free carriers, r²SCAN's added thermal resistivity is typically off by a factor of 1.6, either way, where the mark was 1.5. The worst three are off by 2.5 to 3, and the conductivity itself typically by 22%. Of 21 pairs of their samples that differ clearly, 15 are in the right order. A twelfth impurity gave no result. No oxide is in that check. It's much worse for dopants that give free carriers. For five in Si, 3C-SiC and GaN, the measured added resistivity is typically four times r²SCAN's, and can be far more, probably because the carriers' own scattering is left out. So these values aren't those of a crystal with that many free carriers. The change in the force constants is cut off beyond the nearest atoms, in every method alike. Against r²SCAN's own forces for a frozen sound wave, on ten dopants, that put the bonds' part of the scattering off by about 10% in the middle of the acoustic band, and by a typical factor of 1.5 (2.7 at worst) at the lowest frequencies tested, either way. Against published calculations of 12 defects, r²SCAN's added resistivity is within 40% for nine. For three shallow dopants it's about two to four times smaller than theirs, which we haven't explained."}, "results": {"r²SCAN": {"mean_conductivity_at_300_K_without_free_carriers_W_per_m_K": {"pure": 50.4, "1e17 per cm³": 50.4, "1e18 per cm³": 50.3, "1e19 per cm³": 49.9, "1e20 per cm³": 46.7, "1e21 per cm³": 32.9}, "defects_per_cm3_that_lower_it_by": {"a tenth": 1.5e+20, "half": "over 1e21"}, "with_1e20_defects_per_cm3": {"fall_at_300_K_percent": 7.2, "added_thermal_resistivity_at_300_K_m_K_per_kW": 1.5, "conductivity_at_300_K_with_part_of_the_scattering_W_per_m_K": {"the change of mass alone": 50.3, "the change of the bonds alone": 46.6}, "other_conductivities_W_per_m_K": {"at 200 K": {"pure": 81.8, "with_defects": 73.6}, "at 400 K": {"pure": 36.0, "with_defects": 34.1}, "at 600 K": {"pure": 22.3, "with_defects": 21.6}, "with boundaries that limit free paths to 20 nm, at 300 K": {"pure": 19.7, "with_defects": 18.5}, "with boundaries that limit free paths to 100 nm, at 300 K": {"pure": 32.9, "with_defects": 30.3}, "with boundaries that limit free paths to 1000 nm, at 300 K": {"pure": 44.2, "with_defects": 40.8}}, "below_which_half_of_the_heat_is_carried_by_relaxation_times_at_300_K": {"frequency_THz": {"pure": 6.9}, "free_path_nm": {"pure": 33}}, "mean_scattering_rates_of_phonons_at_300_K_per_ns": {"2 THz": {"by_the_defects": 0.051, "by_their_mass_alone": 0.00026, "by_their_bonds_alone": 0.052, "in_the_pure_crystal": 55}, "3 THz": {"by_the_defects": 0.29, "by_their_mass_alone": 0.0014, "by_their_bonds_alone": 0.3, "in_the_pure_crystal": 140}, "4 THz": {"by_the_defects": 0.95, "by_their_mass_alone": 0.005, "by_their_bonds_alone": 0.98, "in_the_pure_crystal": 300}, "6 THz": {"by_the_defects": 5.1, "by_their_mass_alone": 0.036, "by_their_bonds_alone": 5.3, "in_the_pure_crystal": 330}, "8 THz": {"by_the_defects": 36, "by_their_mass_alone": 0.34, "by_their_bonds_alone": 37, "in_the_pure_crystal": 370}, "12 THz": {"by_the_defects": 81, "by_their_mass_alone": 0.37, "by_their_bonds_alone": 82, "in_the_pure_crystal": 540}}}, "lowest_resonance": {"frequency_THz": 9.1}, "the_guest's_neighbours": [{"to": "6 O", "distance_Å": 2.21, "stretching_constant_eV_per_Å2": 2.8}], "Mg's_neighbours_in_the_pure_crystal": [{"to": "6 O", "distance_Å": 2.1, "stretching_constant_eV_per_Å2": 1.4}], "principal_stiffnesses_against_moving_that_atom_alone_eV_per_Å2": {"Na": [10.6, 10.6, 10.6], "Mg in the pure crystal": [12.3, 12.3, 12.3]}}, "HSE06": {"mean_conductivity_at_300_K_without_free_carriers_W_per_m_K": {"pure": 51.2, "1e17 per cm³": 51.2, "1e18 per cm³": 51.2, "1e19 per cm³": 50.8, "1e20 per cm³": 47.5, "1e21 per cm³": 33.5}, "defects_per_cm3_that_lower_it_by": {"a tenth": 1.5e+20, "half": "over 1e21"}, "with_1e20_defects_per_cm3": {"fall_at_300_K_percent": 7.3, "added_thermal_resistivity_at_300_K_m_K_per_kW": 1.5, "conductivity_at_300_K_with_part_of_the_scattering_W_per_m_K": {"the change of mass alone": 51.2, "the change of the bonds alone": 47.3}, "other_conductivities_W_per_m_K": {"at 200 K": {"pure": 83.3, "with_defects": 74.9}, "at 400 K": {"pure": 36.7, "with_defects": 34.7}, "at 600 K": {"pure": 22.6, "with_defects": 21.9}, "with boundaries that limit free paths to 20 nm, at 300 K": {"pure": 19.8, "with_defects": 18.6}, "with boundaries that limit free paths to 100 nm, at 300 K": {"pure": 33.2, "with_defects": 30.5}, "with boundaries that limit free paths to 1000 nm, at 300 K": {"pure": 44.8, "with_defects": 41.3}}, "below_which_half_of_the_heat_is_carried_by_relaxation_times_at_300_K": {"frequency_THz": {"pure": 6.8}, "free_path_nm": {"pure": 34}}, "mean_scattering_rates_of_phonons_at_300_K_per_ns": {"2 THz": {"by_the_defects": 0.046, "by_their_mass_alone": 0.00027, "by_their_bonds_alone": 0.047, "in_the_pure_crystal": 53}, "3 THz": {"by_the_defects": 0.26, "by_their_mass_alone": 0.0015, "by_their_bonds_alone": 0.27, "in_the_pure_crystal": 130}, "4 THz": {"by_the_defects": 0.86, "by_their_mass_alone": 0.0052, "by_their_bonds_alone": 0.9, "in_the_pure_crystal": 290}, "6 THz": {"by_the_defects": 5.0, "by_their_mass_alone": 0.037, "by_their_bonds_alone": 5.3, "in_the_pure_crystal": 330}, "8 THz": {"by_the_defects": 38, "by_their_mass_alone": 0.36, "by_their_bonds_alone": 40, "in_the_pure_crystal": 370}, "12 THz": {"by_the_defects": 81, "by_their_mass_alone": 0.38, "by_their_bonds_alone": 82, "in_the_pure_crystal": 540}}}, "lowest_resonance": "none up to 14 THz, below which over 90% of the pure crystal's heat is carried", "the_guest's_neighbours": [{"to": "6 O", "distance_Å": 2.21, "stretching_constant_eV_per_Å2": 2.6}], "Mg's_neighbours_in_the_pure_crystal": [{"to": "6 O", "distance_Å": 2.1, "stretching_constant_eV_per_Å2": 1.3}], "principal_stiffnesses_against_moving_that_atom_alone_eV_per_Å2": {"Na": [9.7, 9.7, 9.7], "Mg in the pure crystal": [12.3, 12.3, 12.3]}}, "PBEsol": {"mean_conductivity_at_300_K_without_free_carriers_W_per_m_K": {"pure": 50.5, "1e17 per cm³": 50.5, "1e18 per cm³": 50.5, "1e19 per cm³": 50.1, "1e20 per cm³": 46.7, "1e21 per cm³": 32.6}, "defects_per_cm3_that_lower_it_by": {"a tenth": 1.4e+20, "half": "over 1e21"}, "with_1e20_defects_per_cm3": {"fall_at_300_K_percent": 7.5, "added_thermal_resistivity_at_300_K_m_K_per_kW": 1.6, "conductivity_at_300_K_with_part_of_the_scattering_W_per_m_K": {"the change of mass alone": 50.5, "the change of the bonds alone": 46.5}, "other_conductivities_W_per_m_K": {"at 200 K": {"pure": 81.1, "with_defects": 72.7}, "at 400 K": {"pure": 36.2, "with_defects": 34.2}, "at 600 K": {"pure": 22.3, "with_defects": 21.5}, "with boundaries that limit free paths to 20 nm, at 300 K": {"pure": 20.0, "with_defects": 18.8}, "with boundaries that limit free paths to 100 nm, at 300 K": {"pure": 33.5, "with_defects": 30.8}, "with boundaries that limit free paths to 1000 nm, at 300 K": {"pure": 44.8, "with_defects": 41.1}}, "below_which_half_of_the_heat_is_carried_by_relaxation_times_at_300_K": {"frequency_THz": {"pure": 6.9}, "free_path_nm": {"pure": 30}}, "mean_scattering_rates_of_phonons_at_300_K_per_ns": {"2 THz": {"by_the_defects": 0.045, "by_their_mass_alone": 0.00029, "by_their_bonds_alone": 0.047, "in_the_pure_crystal": 55}, "3 THz": {"by_the_defects": 0.25, "by_their_mass_alone": 0.0016, "by_their_bonds_alone": 0.26, "in_the_pure_crystal": 150}, "4 THz": {"by_the_defects": 0.81, "by_their_mass_alone": 0.0056, "by_their_bonds_alone": 0.85, "in_the_pure_crystal": 290}, "6 THz": {"by_the_defects": 4.9, "by_their_mass_alone": 0.04, "by_their_bonds_alone": 5.3, "in_the_pure_crystal": 310}, "8 THz": {"by_the_defects": 41, "by_their_mass_alone": 0.44, "by_their_bonds_alone": 44, "in_the_pure_crystal": 350}, "12 THz": {"by_the_defects": 82, "by_their_mass_alone": 0.44, "by_their_bonds_alone": 83, "in_the_pure_crystal": 550}}}, "lowest_resonance": "none up to 14 THz, below which over 90% of the pure crystal's heat is carried", "the_guest's_neighbours": [{"to": "6 O", "distance_Å": 2.21, "stretching_constant_eV_per_Å2": 2.5}], "Mg's_neighbours_in_the_pure_crystal": [{"to": "6 O", "distance_Å": 2.1, "stretching_constant_eV_per_Å2": 1.3}], "principal_stiffnesses_against_moving_that_atom_alone_eV_per_Å2": {"Na": [9.3, 9.3, 9.3], "Mg in the pure crystal": [11.8, 11.8, 11.8]}}}, "agreement": "At 300 K, 1e20 of these defects per cm³ lower the mean conductivity by 7.2% in r²SCAN, 7.3% in HSE06 and 7.5% in PBEsol. So the methods agree closely on the added resistivity, whose largest value is 1.05 times the smallest. Beside that of the Mg that it replaces, the guest's mean stiffness is 14% lower in r²SCAN, 21% lower in HSE06 and 21% lower in PBEsol. In every method the change of the bonds alone scatters more than that of mass. The lowest resonance is at 9.1 THz in r²SCAN, but HSE06 and PBEsol have none in the range that was searched.", "structure": {"host": {"cell_in_Å": {"r²SCAN": {"a": 4.193}, "HSE06": {"a": 4.197}, "PBEsol": {"a": 4.208}}, "sites_in_r²SCAN": [["Mg", "4a", 0.0, 0.0, 0.0], ["O", "4b", 0.5, 0.5, 0.5]], "starting_structure": "a measured one from the Crystallography Open Database"}, "the_guest's_place_in_r²SCAN_as_fractions_of_the_cell": [0.0, 0.0, 0.0], "nearby_atoms_in_r²SCAN_in_Å_from_the_guest_with_x_along_a_and_y_in_the_plane_of_a_and_b": [["Na", 0.0, 0.0, 0.0], ["O", 0.0, 0.0, 2.21], ["O", 0.0, 2.21, 0.0], ["O", -2.21, 0.0, 0.0], ["O", 2.21, 0.0, 0.0], ["O", 0.0, -2.21, 0.0], ["O", 0.0, 0.0, -2.21], ["Mg", 2.08, 2.08, 0.0], ["Mg", -2.08, -2.08, 0.0], ["Mg", -2.08, 0.0, -2.08], ["Mg", 0.0, 2.08, -2.08], ["Mg", 2.08, 0.0, 2.08], ["Mg", 0.0, -2.08, 2.08], ["Mg", 2.08, -2.08, 0.0], ["Mg", 0.0, -2.08, -2.08], ["Mg", 2.08, 0.0, -2.08], ["Mg", -2.08, 2.08, 0.0], ["Mg", -2.08, 0.0, 2.08], ["Mg", 0.0, 2.08, 2.08]]}, "notes": {"on all the methods": ["These values are for this defect alone, spread at random, with no clusters or precipitates. The higher concentrations may be far more than the crystal can dissolve.", "A charged defect comes with free carriers or with other defects that balance its charge, and their own scattering is left out, as is any heat that carriers conduct. For a shallow dopant, the free carriers can scatter more than the dopant does.", "The charge's pull on the ions is included only within the supercell. In 16 tests in r²SCAN, carrying it on to 11 Å by Coulomb's law typically raised the added resistivity by about 10% (from −4 to +21%), so it's probably a little low here, unless other charges screen that pull. The rates at the lowest frequencies typically rose by half, and at most nearly threefold, while some others fell. In 56 more tests it moved the lowest resonance by over 10% in about a tenth, and at most by a factor of two.", "Spin–orbit coupling is left out.", "In r²SCAN, the added resistivity at 1e20 per cm³ changes by 0.73% without the finest mesh of wavevectors, by relaxation times, and by 1.4% if the second neighbours' own force constants come from the strain alone.", "The pure crystal's own force constants and scattering rates were calculated once beforehand, in 138 core-hours, which the runs below leave out.", "VASP prints its BRMIX warning once in a charged cell's first, rough run, since that starts from neutral atoms' density. That one is harmless."]}, "run_times": ["r²SCAN relaxation in VASP, 3 runs (64 to 216 atoms): 309 to 1,679 s each on 32 vCPUs (AMD EPYC).", "r²SCAN relaxation in VASP (64 atoms): 161 s on 16 vCPUs (Intel Xeon).", "r²SCAN force constants in VASP (64 atoms): 718 s on 16 vCPUs (AMD EPYC).", "the change in the force constants, and the supercell's stability, 4 runs: 1 to 2 s each on 4 vCPUs (AMD EPYC, Intel Xeon).", "r²SCAN force constants in VASP (216 atoms): 1,906 s on 32 vCPUs (AMD EPYC).", "the T-matrix, and the Boltzmann equation in phono3py, 3 runs: 271 to 461 s each on 16 vCPUs (Intel Xeon).", "the scattering's phase shifts, for any resonances, 3 runs: 67 to 103 s each on 16 vCPUs (AMD EPYC, Intel Xeon).", "HSE06 relaxation in VASP (64 atoms): 161 s on 16 vCPUs (AMD EPYC).", "HSE06 force constants in VASP (64 atoms): 638 s on 16 vCPUs (Intel Xeon).", "PBEsol relaxation in VASP (64 atoms): 51 s on 16 vCPUs (AMD EPYC).", "PBEsol force constants in VASP (64 atoms): 181 s on 16 vCPUs (AMD EPYC)."]}